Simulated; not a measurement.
{"material": "amorphous SiO₂/largely crystalline HfO₂ with an oxide layer of 75% Ge and 25% Dy", "family": "dipole layers between amorphous silica and largely crystalline hafnia", "design": {"dopant": "Dy", "codopant": "Ge", "share": 75}, "added_cations_1e14_per_cm2": {"Dy": 1.81, "Ge": 5.44}, "method": "Learned potentials made this structure. NEP89 quenched the two films, and PET-MAD relaxed them, and then, with every mass set to 25 u, melted the middle of the stack at 5000 K, held it at 3200 K for 4.5 ps, cooled it to 1400 K in 9 ps and then to 100 K, and relaxed it. r²SCAN in our DFT code at 500 eV (PAW, Γ point, dipole correction) then relaxed it for up to 12 steps, towards 0.12 eV/Å. Atoms tagged 0 stayed where the potentials put them, and those tagged 2 moved as one body. The undoped stacks' and crystalline oxides' values were calculated beforehand in our DFT code, with the same PAW files. A threshold shift is the vacuum step of a blank, which is the same stack with a layer of HfO₂, less this stack's. The learned potential is poor for open 4f shells, so it melted Y in place of Dy, and only the DFT relaxation tells the two apart. There Dy is trivalent, with its 4f electrons held in the core, so their levels are left out of the gap.", "check_against_measurements": "This method missed its check: for six elements, differences between mean shifts were 0.32 V off, where 0.25 was allowed and predicting no change gives 0.44. That supports a large change's direction, and not its size. The other quantities are unchecked. Measured with Dy alone, in other stacks: about −0.25 V from a 1 nm cap, of which an unknown share reached the interface (Van Elshocht et al., Journal of Vacuum Science and Technology B 27, 209, 2009). No measured shift was compared for Ge.", "limits": "There is no silicon channel, gate metal or fixed charge, and the layer was put at the interface by hand. The potentials have no explicit long-range electrostatics. PET-MAD's energies favour large dipoles more than r²SCAN's do, so it probably exaggerates differences between layers. The slab's free faces can set its gap. The melt's height is fixed by an assumed volume for each oxide, which the added thickness mostly repeats.", "note": "This is one small glass. Its step scatters from glass to glass by 0.6 to 1.2 V, depending on the layer, so only the mean of many is a prediction. A state's shares are as our DFT code divides it among the atoms, and another division would give other shares.", "caution": "Some of these results are doubtful; see the notes after them.", "zero_of_the_shifts": "The blank only adds HfO₂ to HfO₂, which should shift nothing, yet its vacuum step lies 0.26 ± 0.05 V from that of the stack with no layer, for an unknown cause. So the zero of these shifts is unsure by about that much, and those from the blank were mostly more negative than the measured ones. This layer's mean shift is negative from the blank and positive from the stack with no layer, so the calculation doesn't show which way it moves a threshold.", "threshold_shift_of_all_cells_V": {"mean": -0.14, "standard_error": 0.072, "cells": 127, "mean_from_the_stack_with_no_layer": 0.128}, "r2SCAN": {"vacuum_step_hafnia_less_silica_eV": -1.799, "slab_gap_eV": 3.922, "highest_filled_state_shares": {"O": 0.95, "Si": 0.0, "Hf": 0.05, "Ge": 0.0, "Dy": 0.0}, "lowest_empty_state_shares": {"O": 0.54, "Si": 0.0, "Hf": 0.23, "Ge": 0.22, "Dy": 0.0}, "threshold_shift_V": 0.385, "largest_force_left_eV_per_angstrom": 0.097, "dopants": {"Dy": {"effective_coordination_number": 4.85, "oxygen_bond_angstrom": 2.22, "share_of_its_oxygens_on_Si": 0.73, "share_of_its_oxygens_on_Hf": 0.45}, "Ge": {"effective_coordination_number": 4.18, "oxygen_bond_angstrom": 1.776, "share_of_its_oxygens_on_Si": 0.24, "share_of_its_oxygens_on_Hf": 0.67}}, "Si_O_Si_bridges": 40, "oxygens_on_one_Si": 16, "O_O_bonds": 0}, "structure_from_the_learned_potentials": {"cell_angstrom": [10.5, 10.5, 29.0], "elements": "O O O O O Si Si O Si Si Si O Si Si O O O Si O Si Si O O Si Si Si O O O O O Si O O O O O O O O Si O O O Si O O O O O O O O Si O O O Si Si O Si Si Si O Si O Si O O O O O Hf O O O Hf O Hf O O O O O O O Hf O O O Hf Hf O O O O Hf O O O O O O Hf Hf O Hf O Hf O O Hf O O Hf Hf O O Hf O Hf O Hf O Hf O Hf O O Hf O Hf O O Hf O O O O O O O Hf Hf O O O O O Ge O O O Dy O O Ge Ge Dy O Ge Ge O O O Ge O", "tags": "10101100000011110010110100110001001100111010000101011100101101001011011021122222121211221221222121211111111222211122211221121112221212122121121111111111111111111111111", "positions_angstrom": [[0.054, 6.884, 10.881], [6.463, 9.793, 5.198], [8.3, 6.471, 12.136], [7.145, 3.904, 5.579], [0.384, 9.387, 16.269], [9.114, 0.985, 8.905], [5.062, 9.721, 6.036], [4.737, 3.018, 6.122], [2.286, 0.317, 6.116], [1.471, 7.931, 7.385], [6.609, 5.971, 8.471], [3.157, 4.156, 7.852], [7.756, 1.693, 15.772], [9.481, 5.761, 11.363], [1.452, 8.059, 9.037], [5.304, 2.744, 13.249], [5.326, 6.929, 8.097], [5.747, 4.28, 6.314], [1.86, 5.689, 13.539], [3.699, 2.698, 7.312], [1.553, 7.108, 10.355], [5.112, 3.772, 10.566], [3.79, 0.089, 5.48], [6.081, 4.898, 11.267], [8.681, 3.822, 6.147], [6.807, 9.943, 8.465], [9.087, 10.404, 10.173], [4.851, 0.047, 13.48], [4.597, 8.189, 5.926], [6.177, 4.528, 7.864], [0.676, 4.201, 8.491], [4.154, 2.568, 10.036], [8.748, 3.639, 7.767], [8.982, 10.395, 5.259], [10.184, 4.688, 12.341], [6.661, 5.826, 10.068], [1.889, 9.407, 6.827], [8.011, 6.479, 7.75], [9.701, 2.292, 9.662], [7.517, 0.951, 8.544], [2.154, 4.343, 9.111], [4.516, 2.015, 8.531], [7.717, 2.331, 14.262], [9.978, 0.842, 7.475], [9.97, 1.032, 5.859], [5.452, 10.163, 7.575], [8.366, 7.775, 5.436], [2.613, 3.126, 10.089], [2.732, 6.909, 7.132], [2.384, 7.616, 11.699], [0.962, 0.732, 5.251], [3.592, 7.323, 14.215], [4.193, 1.306, 11.053], [2.226, 7.295, 13.29], [9.45, 2.54, 5.5], [2.49, 1.681, 6.989], [7.781, 9.283, 12.352], [7.912, 9.303, 5.777], [7.702, 10.147, 11.045], [6.689, 9.371, 9.953], [9.066, 6.73, 6.491], [10.48, 9.112, 14.683], [4.341, 6.862, 6.787], [4.889, 5.607, 5.882], [6.786, 3.438, 13.567], [9.337, 5.275, 5.809], [9.708, 3.778, 9.038], [6.93, 1.042, 11.52], [0.046, 7.358, 6.821], [6.419, 4.543, 14.707], [9.138, 4.88, 10.041], [7.828, 9.237, 7.411], [9.66, 9.346, 22.262], [4.096, 5.863, 20.05], [1.753, 9.353, 19.234], [0.273, 0.596, 21.983], [6.992, 7.596, 23.353], [5.84, 2.346, 23.792], [4.401, 2.344, 22.273], [3.032, 9.338, 23.735], [9.421, 9.381, 20.055], [0.588, 5.846, 23.798], [2.626, 7.442, 17.626], [5.841, 5.849, 23.792], [4.677, 9.468, 15.937], [7.044, 0.248, 15.784], [6.992, 4.097, 23.358], [3.031, 5.841, 23.746], [4.201, 9.446, 20.185], [0.274, 4.094, 21.986], [9.657, 2.346, 22.265], [3.535, 7.735, 19.391], [2.995, 0.594, 21.787], [5.52, 4.094, 21.976], [3.032, 2.337, 23.751], [1.61, 5.178, 19.183], [9.659, 5.846, 22.261], [4.282, 2.332, 20.161], [0.588, 2.344, 23.802], [10.444, 0.054, 13.982], [10.07, 0.703, 18.416], [5.126, 7.983, 18.033], [2.6, 0.968, 15.285], [6.287, 4.681, 16.825], [6.598, 9.227, 17.028], [4.672, 5.715, 16.219], [10.48, 9.101, 18.257], [5.522, 7.592, 21.967], [4.403, 5.842, 22.272], [2.998, 7.582, 21.787], [8.279, 2.35, 23.73], [5.552, 1.992, 18.48], [1.727, 2.328, 19.621], [4.799, 1.869, 16.015], [1.74, 7.592, 23.372], [1.739, 4.091, 23.378], [8.248, 4.096, 21.773], [1.362, 2.257, 17.05], [4.008, 7.564, 16.31], [8.248, 0.6, 21.773], [6.989, 0.597, 23.356], [9.339, 5.599, 20.075], [2.875, 0.479, 19.706], [8.279, 9.347, 23.723], [3.185, 4.08, 19.658], [9.491, 2.388, 20.092], [8.369, 0.578, 19.695], [2.996, 4.084, 21.794], [0.589, 9.344, 23.799], [4.405, 9.342, 22.264], [7.903, 5.571, 17.358], [1.741, 0.592, 23.374], [7.042, 2.186, 19.912], [0.276, 7.597, 21.978], [8.031, 3.95, 19.667], [5.84, 9.346, 23.786], [8.28, 5.85, 23.725], [10.344, 6.968, 17.826], [8.25, 7.594, 21.771], [6.741, 0.164, 18.53], [3.924, 3.439, 17.819], [5.518, 0.596, 21.971], [8.822, 7.005, 16.284], [0.501, 1.498, 15.194], [6.197, 4.191, 18.807], [9.883, 5.673, 15.154], [9.115, 8.244, 14.636], [8.489, 8.704, 17.497], [2.907, 3.745, 15.232], [0.295, 2.344, 18.58], [1.162, 8.243, 13.995], [9.854, 3.882, 18.184], [9.3, 1.661, 16.169], [4.127, 5.012, 14.102], [2.3, 5.734, 9.904], [6.847, 7.573, 15.715], [4.297, 0.442, 15.096], [0.3, 4.835, 13.943], [7.168, 7.626, 13.367], [7.018, 2.689, 16.904], [5.385, 1.231, 12.296], [3.112, 2.555, 16.435], [5.362, 5.817, 12.386], [3.954, 0.763, 18.14], [7.217, 4.013, 12.12], [10.489, 5.503, 18.763], [0.472, 3.152, 14.268]]}, "structure_after_r2SCAN": {"cell_angstrom": [10.5, 10.5, 29.0], "elements": "O O O O O Si Si O Si Si Si O Si Si O O O Si O Si Si O O Si Si Si O O O O O Si O O O O O O O O Si O O O Si O O O O O O O O Si O O O Si Si O Si Si Si O Si O Si O O O O O Hf O O O Hf O Hf O O O O O O O Hf O O O Hf Hf O O O O Hf O O O O O O Hf Hf O Hf O Hf O O Hf O O Hf Hf O O Hf O Hf O Hf O Hf O Hf O O Hf O Hf O O Hf O O O O O O O Hf Hf O O O O O Ge O O O Dy O O Ge Ge Dy O Ge Ge O O O Ge O", "tags": "10101100000011110010110100110001001100111010000101011100101101001011011021122222121211221221222121211111111222211122211221121112221212122121121111111111111111111111111", "positions_angstrom": [[0.194, 6.878, 10.954], [6.463, 9.793, 5.198], [8.506, 6.181, 12.259], [7.145, 3.904, 5.579], [0.731, 8.9, 16.125], [9.128, 0.966, 8.899], [5.062, 9.721, 6.036], [4.737, 3.018, 6.122], [2.286, 0.317, 6.116], [1.471, 7.931, 7.385], [6.609, 5.971, 8.471], [3.157, 4.156, 7.852], [8.144, 1.297, 15.529], [9.684, 5.666, 11.349], [1.49, 8.053, 9.042], [5.546, 2.499, 13.172], [5.326, 6.929, 8.097], [5.747, 4.28, 6.314], [2.289, 5.3, 13.295], [3.699, 2.698, 7.312], [1.669, 7.086, 10.339], [5.167, 3.708, 10.593], [3.79, 0.089, 5.48], [6.27, 4.75, 11.229], [8.681, 3.822, 6.147], [6.807, 9.943, 8.465], [9.176, 10.313, 10.086], [5.096, -0.275, 13.284], [4.597, 8.189, 5.926], [6.177, 4.528, 7.864], [0.676, 4.201, 8.491], [4.179, 2.54, 10.041], [8.748, 3.639, 7.767], [8.982, 10.395, 5.259], [10.519, 4.51, 12.111], [6.729, 5.773, 10.058], [1.889, 9.407, 6.827], [8.011, 6.479, 7.75], [9.687, 2.281, 9.667], [7.518, 0.944, 8.579], [2.159, 4.307, 9.106], [4.516, 2.015, 8.531], [8.001, 1.931, 14.017], [9.978, 0.842, 7.475], [9.97, 1.032, 5.859], [5.452, 10.163, 7.575], [8.366, 7.775, 5.436], [2.643, 3.108, 10.106], [2.732, 6.909, 7.132], [2.643, 7.478, 11.628], [0.962, 0.732, 5.251], [3.914, 6.967, 14.128], [4.235, 1.247, 11.029], [2.576, 6.946, 13.169], [9.45, 2.54, 5.5], [2.49, 1.681, 6.989], [7.978, 9.065, 12.243], [7.912, 9.303, 5.777], [7.832, 9.975, 10.98], [6.749, 9.27, 9.912], [9.066, 6.73, 6.491], [10.813, 8.724, 14.539], [4.341, 6.862, 6.787], [4.889, 5.607, 5.882], [7.095, 3.101, 13.389], [9.337, 5.275, 5.809], [9.716, 3.762, 9.028], [7.055, 0.867, 11.444], [0.046, 7.358, 6.821], [6.823, 4.172, 14.574], [9.203, 4.92, 9.996], [7.828, 9.237, 7.411], [10.127, 8.86, 22.079], [4.536, 5.37, 19.877], [2.183, 8.93, 19.059], [0.74, 0.11, 21.799], [7.459, 7.11, 23.17], [6.307, 1.86, 23.609], [4.868, 1.858, 22.09], [3.499, 8.852, 23.552], [9.873, 8.92, 19.888], [1.055, 5.361, 23.615], [3.052, 6.982, 17.512], [6.308, 5.364, 23.609], [5.131, 9.013, 15.716], [7.484, -0.175, 15.606], [7.46, 3.611, 23.175], [3.498, 5.355, 23.563], [4.656, 8.973, 20.014], [0.741, 3.609, 21.802], [10.125, 1.861, 22.082], [4.001, 7.255, 19.244], [3.462, 0.109, 21.604], [5.988, 3.608, 21.793], [3.499, 1.851, 23.568], [2.028, 4.678, 18.979], [10.126, 5.361, 22.078], [4.733, 1.854, 19.978], [1.056, 1.858, 23.619], [10.893, -0.338, 13.834], [10.439, 0.242, 18.187], [5.557, 7.547, 17.872], [2.96, 0.483, 15.177], [6.734, 4.3, 16.649], [7.039, 8.802, 16.865], [5.037, 5.269, 16.078], [10.913, 8.628, 18.093], [5.989, 7.107, 21.784], [4.87, 5.356, 22.089], [3.465, 7.096, 21.603], [8.746, 1.864, 23.547], [6.0, 1.552, 18.28], [2.162, 1.834, 19.425], [5.178, 1.431, 15.821], [2.208, 7.106, 23.188], [2.206, 3.605, 23.195], [8.715, 3.61, 21.59], [1.728, 1.835, 16.864], [4.417, 7.129, 16.183], [8.715, 0.114, 21.59], [7.456, 0.111, 23.172], [9.805, 5.13, 19.895], [3.344, 0.009, 19.521], [8.747, 8.861, 23.54], [3.598, 3.598, 19.485], [9.95, 1.904, 19.917], [8.8, 0.099, 19.51], [3.463, 3.598, 21.611], [1.057, 8.858, 23.616], [4.872, 8.857, 22.081], [8.373, 5.148, 17.157], [2.208, 0.106, 23.19], [7.506, 1.73, 19.708], [0.743, 7.111, 21.794], [8.486, 3.487, 19.486], [6.308, 8.86, 23.602], [8.747, 5.364, 23.542], [10.779, 6.504, 17.634], [8.718, 7.108, 21.587], [7.163, -0.28, 18.352], [4.337, 2.973, 17.656], [5.986, 0.11, 21.788], [9.261, 6.596, 16.071], [0.928, 1.194, 14.935], [6.655, 3.739, 18.616], [10.375, 5.277, 14.981], [9.402, 7.932, 14.489], [8.896, 8.243, 17.36], [3.19, 3.277, 15.083], [0.71, 1.859, 18.398], [1.43, 7.738, 13.92], [10.252, 3.404, 18.014], [9.706, 1.325, 15.87], [4.448, 4.6, 14.012], [2.349, 5.703, 9.853], [7.219, 7.114, 15.596], [4.647, -0.006, 14.954], [0.706, 4.475, 13.689], [7.293, 7.422, 13.302], [7.411, 2.276, 16.679], [5.498, 1.018, 12.175], [3.502, 2.107, 16.288], [5.668, 5.648, 12.428], [4.418, 0.289, 17.949], [7.407, 3.75, 11.94], [10.911, 5.026, 18.542], [0.84, 2.766, 13.862]]}, "notes_on_the_results": {"known_limit": "Where our DFT code holds a lanthanide's 4f shell in the core, it uses pslibrary's PAW files with an added f projector. That projector was set by agreement with VASP, so a repeat in VASP isn't wholly independent. "}, "run_times": ["melt and quench of 2 cells with the learned potential PET-MAD, 64 runs (167 atoms): 2,056 to 4,812 s each on 4 vCPUs (AMD EPYC, Intel Xeon).", "r²SCAN relaxation in our DFT code, 127 runs (167 atoms): 103 to 2,742 s each on 16 vCPUs (AMD EPYC, Intel Xeon).", "HSE06 single point in our DFT code, 4 runs (167 atoms): 572 to 2,752 s each on 16 vCPUs (AMD EPYC, Intel Xeon)."]}